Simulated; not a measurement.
{"formula": "ZrRuI6", "space_group": "P31m", "property": "spin–orbit splittings at the band edges", "method": {"name": "r²SCAN with spin–orbit coupling", "program": "dft", "known_error": "In our tests on 11 semiconductors with no atom heavier than tellurium, r²SCAN's split-off energies were typically 5% under the measured ones (in Carrier and Wei, arXiv:cond-mat/0403409), while its gaps are usually too narrow, and its spin splittings have had only one test against measurement (Sakano et al., arXiv:1205.3005)."}, "notes": ["The bands, and so the gap, were made self-consistent with spin–orbit coupling, with no atom moved.", "Coordinates of k are in the reciprocal axes of the conventional cell.", "The remaining notes are on the crystal's structure and ground state.", "The gap of a halide in r²SCAN+rVV10 is typically 25 to 35% too narrow, by our tests."], "structure": {"cell": {"a": 7.156, "c": 6.488}, "sites": [["Zr", "1a", 0, 0, 0], ["Ru", "1a", 0, 0, 0.4599], ["I", "3c", 0.3083, 0, 0.7101], ["I", "3c", 0.6742, 0, 0.2412]], "relaxed_in": "r²SCAN+rVV10", "starting_structure": "a guess, made by putting other elements into another crystal's structure, and relaxing or resizing it with learned potentials"}, "values": {"r²SCAN_gap_without_the_coupling_eV": 1.39, "r²SCAN_gap_with_the_coupling_eV": 1.34, "valence_top_at": "near k = (0.17, 0, 0.5)", "conduction_bottom_at": "M", "valence_spin_splitting_meV": 31, "valence_spin_splitting_coefficient_α_eV_Å": 0.1, "conduction_spin_splitting_meV": 0, "conduction_spin_splitting_coefficient_α_eV_Å": "under 0.05"}, "ground_state": {"method": "r²SCAN+rVV10", "program": "dft", "energy_above_hull_meV_per_atom": 0, "magnetic_order": "none"}, "notes_on_the_results": {"notes": ["Without the coupling, neither edge is a threefold level that lies clear of the other bands, so no split-off energy is given.", "Spins at the valence edge: the band's two branches lie 31 meV apart. The edge lies 0.169 Å⁻¹ from A, where time reversal makes them meet, and 9.5 meV higher than the band there. Near A they part by 2αk, with a linear coefficient α of 0.10 eV Å across [0 0 1] and next to nothing along it. The two branches carry next to no spin. What they have is about 4% of a full spin, and its share on one axis, 50%, doesn't count.", "Spins at the conduction edge: the band's two branches lie within 1 meV of each other. Near M they have no splitting that is linear in k, or one with a coefficient under 0.05 eV Å. The fit gives about 0.014, which is too small to be resolved here."]}, "run_times": {"this_property": ["r²SCAN single point, 2 runs (8 atoms): 17 s (4×4×4 k-mesh) and 28 s (150 k-points) on 4 vCPUs (Intel Xeon).", "r²SCAN single point with band energies, 2 runs (8 atoms, 4×4×4 k-mesh): 24 s (bands at 15 k-points) and 30 s (bands at 49 k-points) on 4 vCPUs (Intel Xeon).", "r²SCAN+SOC single point with band energies (8 atoms, 4×4×4 k-mesh, with a search for the band edges over many further k-points): 16 s on 16 vCPUs (AMD EPYC).", "Together these used 11 vCPU-minutes."]}}